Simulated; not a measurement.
{"formula": "SrPu3Br8", "space_group": "R-3m", "property": "magnetic ground state among collinear orders", "method": {"name": "r²SCAN+rVV10", "program": "dft", "known_error": "On compounds of Ce, Yb and the actinides in our tests, it told rightly whether a magnet has a net moment or is an antiferromagnet in 29 of 41, and gave moments to 30 of 43 that have no magnetic order."}, "notes": ["The moments are spins alone, and a site's is that within a sphere whose radius is about 0.4 of its atom's shortest bond.", "The values with spin–orbit coupling rest on a further run, with no atom moved and the spins started along c. All the others leave it out. A small change in an actinide's spin doesn't show that the coupling matters little.", "The polarisation is averaged over about 0.1 eV.", "A partly filled 5f shell has several states in r²SCAN, and a calculation can end in one that is up to 0.1 eV per atom above the lowest, with another gap and another ranking of the magnetic orders. In our tests, r²SCAN's volumes for metals with moments on plutonium ran from 6% too small to 10% too large. In our tests, r²SCAN put plutonium's dihalides, Pu₂Cl₅ and Pu₂Br₅ 50 to 150 meV per atom below mixtures of the metal and the trihalide. That is doubtful, since a study of the phase diagram of Pu and PuCl₃ found no lower chloride (Los Alamos report LADC-5728).", "The moments on plutonium are the spins alone, without the orbital moment, which opposes the spin and is usually as large or larger. The real moments on plutonium, and their order, may be quite different, and in many such metals they vanish. With five 5f electrons plutonium's real moment is about 1 μB at most, and with six it is zero, so a larger spin here doesn't mean a larger real moment.", "Without a U, r²SCAN+rVV10 can turn an insulating oxide or halide with moments into a metal.", "r²SCAN+rVV10 can give a metal moments that are too large, or that the real one lacks, and can choose the wrong order."], "caution": "Some of these results are doubtful; see the notes after them.", "values": {"magnetic_order": "ferromagnetic", "kind_of_order_is_decided_in_this_method": false, "net_moment_μB_per_formula_unit": 18.0, "magnetisation_T": 0.51, "site_moments_μB": {"Pu": 5.52}, "spin_polarisation_at_fermi_level_percent": 100, "whole_band_gap_of_the_insulating_spin_eV": 5.13, "with_spin_orbit": {"sizes_of_spin_moments_μB": {"Pu": 5.33}, "net_spin_moment_μB_per_formula_unit": 17.59}, "without_it_on_the_same_k_points": {"sizes_of_spin_moments_μB": {"Pu": 5.52}, "net_spin_moment_μB_per_formula_unit": 18.0}, "list_of_orders": [{"order": "parallel spins", "energy_meV_per_magnetic_atom": 0}, {"order": "spins opposed in none of the Pu–Pu pairs at 4.49 Å and all at 6.46 Å", "energy_meV_per_magnetic_atom": 2.4}, {"order": "spins opposed in 1/3 of the Pu–Pu pairs at 4.49 Å and 1/6 at 6.46 Å", "energy_meV_per_magnetic_atom": 16.4}, {"order": "spins opposed in 1/3 of the Pu–Pu pairs at 4.49 Å and 1/3 at 6.46 Å", "energy_meV_per_magnetic_atom": 16.4}]}, "structure": {"cell": {"a": 8.985, "c": 17.748}, "sites": [["Sr", "3a", 0, 0, 0], ["Pu", "9e", 0.5, 0, 0], ["Br", "6c", 0, 0, 0.247], ["Br", "18h", 0.1654, 0.8346, 0.5795]], "relaxed_in": "r²SCAN+rVV10", "starting_structure": "a calculated one from the Alexandria database"}, "ground_state": {"method": "r²SCAN+rVV10", "program": "dft", "energy_above_hull_meV_per_atom": 60}, "notes_on_the_results": {"notes": ["By their coarse meshes of k-points, the list's energies can be several meV off.", "The magnetic order is undecided, since the lowest states are too close to rank with confidence. One of them has opposed spins and no net moment, and the values are for another.", "This is the lowest state found from ten collinear starts. The list's distances and energies, per Pu, are from rougher runs with fewer k-points, on the structure relaxed from parallel spins. With the full k-points, and relaxed only where that promised a gain, the best other state lies 2.6 meV per Pu higher. The gap depends on the order: in r²SCAN+rVV10 and on the same k-points, another state, with opposed spins and no net moment, has a gap of 0.21 eV. The list leaves out further states, from +30 up.", "It is a half-metal, with its gap in the minority spin. DFT can miss strong correlation in the 5f bands of plutonium, so the real states at the Fermi level may be quite different.", "Spin–orbit coupling takes the ground state's density of states at the Fermi level from 0.11 to 0.35 per eV per atom."]}}